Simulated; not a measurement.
{"formula": "ScPd2Si2", "space_group": "I4/mmm", "property": "electric field gradients and quadrupole couplings", "method": {"name": "r²SCAN", "program": "our DFT code", "known_error": "In our tests on 74 crystals, 83 quadrupole couplings of various elements lay typically 10% from the measured ones, and within 25% four times in five, though small ones can be far off."}, "notes": ["The gradients are for atoms at rest. Vzz is the tensor's principal value of largest size. A coupling is the size of eQVzz/h, for the isotope's tabulated quadrupole moment Q (Stone, IAEA, INDC(NDS)-0833, 2021).", "The gradient at Pd is what is left of large parts that cancel. In our repeats of gradients over 0.3 × 10²¹ V/m² that passed our other checks, our DFT code's and VASP's sizes differed by over a quarter at 3 of 36 sites of Pd and 12 of 55 of Pt."], "caution": "Some of these results are doubtful; see the notes after them.", "structure": {"cell": {"a": 3.992, "c": 10.04}, "sites": [["Sc", "2a", 0, 0, 0], ["Pd", "4d", 0, 0.5, 0.25], ["Si", "4e", 0, 0, 0.3875]], "relaxed_in": "r²SCAN", "starting_structure": "a calculated one, made by putting other elements into a structure from the Materials Project or the Crystallography Open Database and relaxing it with the learned potential PET-OMat"}, "values": {"sites": {"Sc": {"Vzz_1e21_V_per_m2": 0.6, "asymmetry": 0.0, "Vzz_axis": "along c", "isotope": "45Sc", "quadrupole_coupling_size_MHz": 3.2, "highest_NQR_line_MHz": 0.686}, "Pd": {"Vzz_1e21_V_per_m2": 1.62, "asymmetry": 0.0, "isotope": "105Pd", "quadrupole_coupling_size_MHz": 25.9, "highest_NQR_line_MHz": 7.78}, "Si": {"Vzz_1e21_V_per_m2": -0.48, "asymmetry": 0.0}}}, "ground_state": {"method": "r²SCAN", "program": "our DFT code", "energy_above_hull_meV_per_atom": 0, "magnetic_order": "none"}, "notes_on_the_results": {"notes": ["At Pd and Si, a coarser mesh of k-points may change the gradient by up to a quarter, or by 0.04 × 10²¹ V/m² where it is small."]}, "run_times": {"this_property": ["Our DFT code, r²SCAN single point with electric field gradients, 2 runs (5 atoms): 17 s (2,304 k-points) and 20 s (5,400 k-points) on 4 vCPUs."]}}